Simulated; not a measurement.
{"formula": "Sr2Ir4GaSn3", "space_group": "P-4m2", "property": "Mössbauer parameters", "of": {"nucleus": "193Ir"}, "method": {"name": "r²SCAN", "program": "dft", "known_error": "These runs use's own PAW data, which differ from the ground state's."}, "notes": ["Spin–orbit coupling is left out, which can move the gradients at and beside Ir and Sn. In our tests it moved some heavy elements' by next to nothing, and Bi's in Bi₂Se₃ by over half.", "Where the asymmetry is near 1, the signs and Vzz's axis say little."], "values": {"sites": {"Ir1": {"isomer_shift_mm_per_s": -0.77, "quadrupole_splitting_mm_per_s": 1.45, "Vzz_1e21_V_per_m2": 9.42, "asymmetry": 0, "Vzz_axis": "along c"}, "Ir2": {"isomer_shift_mm_per_s": -0.78, "quadrupole_splitting_mm_per_s": 1.51, "Vzz_1e21_V_per_m2": 9.77, "asymmetry": 0, "Vzz_axis": "along c"}, "Ir3": {"isomer_shift_mm_per_s": 0.6, "quadrupole_splitting_mm_per_s": -1.89, "Vzz_1e21_V_per_m2": -11.0, "asymmetry": 0.86, "Vzz_axis": "along c (towards a neighbouring Sn)"}}, "mean_isomer_shift_mm_per_s": -0.09}, "structure": {"cell": {"a": 4.44, "c": 10.897}, "sites": [["Sr", "2g", 0, 0.5, 0.2501], ["Ir", "1a", 0, 0, 0], ["Ir", "1b", 0.5, 0.5, 0], ["Ir", "2g", 0, 0.5, 0.6262], ["Ga", "1c", 0.5, 0.5, 0.5], ["Sn", "1d", 0, 0, 0.5], ["Sn", "2g", 0, 0.5, 0.8698]], "relaxed_in": "r²SCAN", "starting_structure": "a calculated one from the Alexandria database"}, "ground_state": {"method": "r²SCAN", "program": "dft", "energy_above_hull_meV_per_atom": 23, "magnetic_order": "none"}, "notes_on_the_results": {"notes": ["The parameters are for atoms at rest. Velocities are for the γ ray of 73 keV. The splitting has the sign of eQVzz, for the ground level's tabulated quadrupole moment Q of +751 mb (Stone, IAEA, INDC(NDS)-0833, 2021). A site's number counts its element's sites in the structure's order.", "By Löwdin's projections in the DFT code, Ir1's d orbitals hold 8.20 electrons, and dxy + dx²−y² − (dxz + dyz)/2 − dz² is −0.20, with z along the axis of Vzz; Ir2's d orbitals hold 8.20 electrons, and dxy + dx²−y² − (dxz + dyz)/2 − dz² is −0.20, with z along the axis of Vzz; Ir3's d orbitals hold 8.27 electrons, and dxy + dx²−y² − (dxz + dyz)/2 − dz² is +0.05, with z along the axis of Vzz. These counts move charge from anions to cations, so they compare only between sites with like neighbours, and to about 0.03 electron. A positive imbalance makes Vzz more positive, but uneven p orbitals, which aren't counted, often outweigh it.", "The isomer shift is against Ir metal, from the density at the nucleus by a straight line that is fitted to the measured shifts of 7 sites. So few sites make the known error itself unsure, and five of them are complex ions, which we calculated in salts of our own choice."]}, "run_times": {"this_property": ["r²SCAN single point with electric field gradients (10 atoms, 1,960 k-points): 4.0 min on 4 vCPUs (Intel Xeon).", "r²SCAN single point with electric field gradients on a coarser k-mesh as a check (10 atoms, 800 k-points): 76 s on 4 vCPUs (Intel Xeon).", "r²SCAN single point (10 atoms, 384 k-points): 42 s on 4 vCPUs (AMD EPYC).", "Together these used 24 vCPU-minutes."]}}